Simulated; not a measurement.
{"formula": "AgHgInF6", "space_group": "P4_2nm", "property": "Bader charges", "method": {"name": "r²SCAN, with Bader's analysis of the density", "program": "our DFT code", "known_error": "In our tests on over 100 crystals, our DFT code's and VASP's mean charges of an element differed by 0.01 e in the median, and by about 0.3 e at most, in perchlorates, where our DFT code's match a calculation with all the electrons."}, "notes": ["A Bader charge is not an oxidation state: in a salt it's usually smaller, and in an alloy it also counts how the atoms share the space.", "Our own script averages the atoms' charges, and gives any maximum of the density on a bond between two like atoms of a non-metal or metalloid to those atoms.", "The values leave out spin–orbit coupling.", "The remaining notes are on the crystal's structure and ground state.", "r²SCAN puts Cu's and Ag's filled d levels too high, so such a compound's gap is typically 1 to 2 eV too narrow, and can close."], "structure": {"cell": {"a": 5.212, "c": 10.636}, "sites": [["Ag", "2a", 0, 0, 0], ["Hg", "2a", 0, 0, 0.3319], ["In", "2a", 0, 0, 0.6655], ["F", "4c", 0.1805, 0.1805, 0.5135], ["F", "4c", 0.1936, 0.1936, 0.8092], ["F", "4c", 0.2185, 0.2185, 0.1741]], "relaxed_in": "r²SCAN", "starting_structure": "a calculated one from the Alexandria database"}, "values": {"mean_charges_e": {"Ag": 0.82, "Hg": 1.37, "In": 2.2, "F": -0.73}, "mean_basin_volumes_Å3": {"Ag": 20.2, "Hg": 19.0, "In": 11.4, "F": 15.6}}, "ground_state": {"method": "r²SCAN", "program": "our DFT code", "energy_above_hull_meV_per_atom": 36, "magnetic_order": "none"}, "run_times": {"this_property": ["Our DFT code, r²SCAN single point with Bader charges (18 atoms, 128 k-points): 29 s on 4 vCPUs (Intel Xeon)."]}}